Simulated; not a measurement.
{"formula": "Cr2FeC2", "space_group": "Cmcm", "property": "magnetocrystalline anisotropy and orbital moments", "method": {"name": "r²SCAN with spin–orbit coupling, in the projected form, by second variation, summed by tetrahedra, without the spins' canting", "program": "dft", "known_error": "On 20 ferromagnetic metals in our tests, given their measured structures and orders, it had the measured easy direction for 16 and the anisotropy constant within a factor of two for 10, but another order can reverse its sign. r²SCAN has no unique form for spins that can tilt. On 60 random magnets with small cells, in the DFT code but with smearing, older PAW data and coarser k-meshes, the spin–orbit part in its multicollinear form, which we trust less, differed from the projected form's by a median of 21%, and had the other sign for 6."}, "notes": ["The anisotropy is for 0 K, and includes the dipolar energy. We haven't tested the orbital moments against measurements.", "An element's sites are numbered as they come in the structure.", "The remaining notes are on the crystal's structure and ground state.", "r²SCAN puts the magnetic metals Cr, Fe and Co too low in energy beside many of their compounds, so one that has been made can seem unstable, most of all where that element is among its competing phases.", "r²SCAN can give a metal moments that are too large, or that the real one lacks, and can choose the wrong order."], "structure": {"cell": {"a": 2.778, "b": 9.083, "c": 7.133}, "sites": [["Cr", "8f", 0, 0.3582, 0.0725], ["Fe", "4c", 0, 0.0969, 0.25], ["C", "4a", 0, 0, 0], ["C", "4c", 0, 0.7483, 0.25]], "relaxed_in": "r²SCAN", "starting_structure": "a calculated one from the Alexandria database"}, "values": {"anisotropy_constant_MJ_per_m3": 0.0014, "anisotropy_energy_meV_per_magnetic_atom": 0.0001, "easy_axis": "a", "hard_axis": "c", "direction_is_clear_of_the_k_point_error": false, "orbital_moments_μB": {"spins along a": {"Cr": -0.001, "Fe": 0.041}, "spins along b": {"Cr": -0.003, "Fe": 0.041}}}, "ground_state": {"method": "r²SCAN", "program": "dft", "energy_above_hull_meV_per_atom": 149, "magnetic_order": "antiferromagnetic"}, "notes_on_the_results": {"notes": ["In the calculated order, spins are parallel out to 2.53 Å, and opposed in all of the Cr–Cr pairs at 2.62 Å and in all of the Cr–Fe pairs at 2.69 Å. The real crystal's pattern can be another.", "Spin–orbit coupling is added to the collinear state by second variation. In r²SCAN the spin moments within atomic spheres are Cr ±1.29, Fe ±1.95, C1 ±0.17, C2 ±0.04 μB. The magnetic atoms are taken to be those of Cr and Fe.", "The easiest direction comes out as a. Spins along b cost 0.0001 meV per magnetic atom more, and along c, the hardest, 0.0010. The barrier between the first two is K = 0.0014 MJ/m³, to within about 0.0142 from the k-points and how they are summed. K is too near its error, so which direction is easier isn't settled.", "In meV per magnetic atom, the energy along b less that along a is made of −0.056 from spin–orbit coupling in second variation with smearing, +0.002 from removing the smearing and +0.054 from the dipolar fields between the atoms (without a sample's shape). Half the change in each element's spin–orbit energy is Cr −0.064, Fe +0.008, C +0.000. That splits what two elements cause together equally between them, and would add up to the first part if second order were exact.", "Orbital moments are means over a site's atoms, projected on orthogonalised (Löwdin) atomic orbitals, in second variation, and positive where parallel to the atom's spin.", "The dipolar part is summed over the spin density of the run without spin–orbit coupling. It leaves out each atom's field on itself, taking an atom to be all the points that lie nearest to it. With touching spheres as the atoms, it would be +0.053 meV per magnetic atom, in place of +0.054.", "In its projected form, r²SCAN sees the spin density only along the direction that is being tested, so a tilt of the spins away from that direction has no exchange field. Symmetry lets the spins cant when they lie along some of these directions. The projected form leaves out the energy of that canting, which can exceed the whole anisotropy, and reverse its sign.", "The finest k-mesh has 1,728 points. The directions' energies are summed on it by tetrahedra, which have no smearing but converge more slowly with the k-mesh. The density, the spin and orbital moments and the elements' shares have a Gaussian smearing of 0.1 eV. The PAW data and the cutoff, of 561 eV, are the defaults of the DFT code."]}, "run_times": {"this_property": ["r²SCAN single point (20 atoms, 216 k-points, spin-polarised): 47 s on 8 vCPUs (Intel Xeon).", "NumPy and SciPy, dipolar sum over the spin density: 12 s on 8 vCPUs (Intel Xeon).", "r²SCAN single point with force-theorem magnetic anisotropy, continued from the converged state (20 atoms, 216 k-points, 1,728-point k-mesh for the non-self-consistent bands, spin-polarised): 14 min on 8 vCPUs (Intel Xeon).", "Together these used 2.1 vCPU-hours."]}}